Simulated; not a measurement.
{"formula": "LaRhIn3", "space_group": "Pnma", "property": "electric field gradients and quadrupole couplings", "method": {"name": "r²SCAN", "program": "dft", "known_error": "In our tests on 74 crystals, 83 quadrupole couplings of various elements lay typically 10% from the measured ones, and within 25% four times in five, though small ones can be far off."}, "notes": ["The gradients are for atoms at rest. Vzz is the tensor's principal value of largest size. A coupling is the size of eQVzz/h, for the isotope's tabulated quadrupole moment Q (Stone, IAEA, INDC(NDS)-0833, 2021). A site's number counts its element's sites in the structure's order.", "Spin–orbit coupling is left out, which can move the gradients at and beside In. In our tests it moved some heavy elements' by next to nothing, and Bi's in Bi₂Se₃ by over half."], "caution": "Some of these results are doubtful; see the notes after them.", "structure": {"cell": {"a": 9.116, "b": 4.511, "c": 11.684}, "sites": [["La", "4c", 0.2004, 0.25, 0.0076], ["Rh", "4c", 0.1146, 0.25, 0.3566], ["In", "4c", 0.0543, 0.25, 0.5859], ["In", "4c", 0.3547, 0.25, 0.7135], ["In", "4c", 0.3942, 0.25, 0.2926]], "relaxed_in": "r²SCAN", "starting_structure": "a calculated one from the Alexandria database"}, "values": {"sites": {"La": {"Vzz_1e21_V_per_m2": 9.82, "asymmetry": 0.78, "isotope": "139La", "quadrupole_coupling_size_MHz": 48.9, "highest_NQR_line_MHz": 9.8}, "Rh": {"Vzz_1e21_V_per_m2": 1.65, "asymmetry": 0.23}, "In1": {"Vzz_1e21_V_per_m2": 8.72, "asymmetry": 0.79, "Vzz_axis": "at 53° to its shortest bond (to Rh)", "isotope": "115In", "quadrupole_coupling_size_MHz": 163, "highest_NQR_line_MHz": 25.7}, "In2": {"Vzz_1e21_V_per_m2": 11.9, "asymmetry": 0.39, "Vzz_axis": "at 89° to its shortest bond (to Rh)", "isotope": "115In", "quadrupole_coupling_size_MHz": 222, "highest_NQR_line_MHz": 36.5}, "In3": {"Vzz_1e21_V_per_m2": -23.2, "asymmetry": 0.45, "Vzz_axis": "towards a neighbouring Rh", "isotope": "115In", "quadrupole_coupling_size_MHz": 433, "highest_NQR_line_MHz": 70.9}}}, "ground_state": {"method": "r²SCAN", "program": "dft", "energy_above_hull_meV_per_atom": 37, "magnetic_order": "none"}, "notes_on_the_results": {"notes": ["By Löwdin's projections, In1's p orbital along the axis of Vzz holds 0.65 electrons, and the two across it 0.73 each on average; In2's p orbital along the axis of Vzz holds 0.63 electrons, and the two across it 0.75 each on average; In3's p orbital along the axis of Vzz holds 0.81 electrons, and the two across it 0.61 each on average. These counts move charge from anions to cations, so they compare only between sites with like neighbours, and to about 0.03 electron. In our tests such counts followed large changes of a gradient, but not always those of about 10%.", "At La and Rh, a coarser mesh of k-points may change the gradient by up to a quarter, or by 0.04 × 10²¹ V/m² where it is small."]}, "run_times": {"this_property": ["r²SCAN single point with electric field gradients, 2 runs (20 atoms): 31 s (192 k-points) and 82 s (400 k-points) on 16 vCPUs (Intel Xeon).", "r²SCAN single point (20 atoms, 192 k-points): 39 s on 16 vCPUs (Intel Xeon).", "Together these used 41 vCPU-minutes."]}}